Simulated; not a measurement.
{"formula": "LaZrZn4", "space_group": "P6/mmm", "property": "plasma frequency and Fermi velocity", "method": {"name": "r²SCAN", "program": "The DFT code and BoltzTraP2 26.3.1", "known_error": "In our tests on 28 metals, its plasma frequencies missed the measured ones by 13% in the median and were mostly too high, most of all in the magnets Fe and FeSn, at 1.7 and 2.6 times the measured."}, "notes": ["BoltzTraP2 interpolated the bands from 1183 irreducible k-points. The sums over the Fermi surface are at 300 K, without spin–orbit coupling. The plasma frequency is Drude's, unscreened. All electrons are taken to have one mean free path λ, which isn't calculated. Correlations that make electrons heavier are left out.", "These are the figures of the magnetic order that is given, and can change much with that order."], "caution": "The crystal's structure or ground state is in some doubt; see the notes after the results.", "values": {"plasma_frequency_eV": 3.17, "rms_fermi_velocity_1e5_m_per_s": 3.82, "resistivity_times_mean_free_path_1e-16_ohm_m2": 20.4, "lowest_plasma_frequency_eV": 1.23, "highest_plasma_frequency_eV": 3.79, "resistivity_times_mean_free_path_along_best_axis_1e-16_ohm_m2": 14.6, "resistivity_times_mean_free_path_along_worst_axis_1e-16_ohm_m2": 101}, "structure": {"cell": {"a": 4.352, "c": 7.372}, "sites": [["La", "1a", 0, 0, 0], ["Zr", "1b", 0, 0, 0.5], ["Zn", "4h", "1/3", "2/3", 0.3049]], "relaxed_in": "r²SCAN", "starting_structure": "a calculated one from the Alexandria database"}, "ground_state": {"method": "r²SCAN", "program": "dft", "energy_above_hull_meV_per_atom": 6, "magnetic_order": "antiferromagnetic", "kind_of_order_is_decided_in_this_method": false}, "notes_on_the_results": {"notes": ["The plasma frequency is 3.79 eV in the ab plane and 1.23 along c, with a root mean square of 3.17. On their own k-mesh, these sums have 0.53 states per eV and atom at the Fermi level.", "The resistivity times λ is 14.6 × 10⁻¹⁶ Ω m² in the ab plane and 101 along c, with a harmonic mean of 20.4.", "The remaining notes are on the crystal's structure and ground state.", "The magnetic order is undecided, since the lowest states are too close to rank with confidence. DFT often gives a metal weak moments that the real one lacks, so this one's may not be real."]}, "run_times": {"this_property": ["r²SCAN single point with band energies, 10 runs (12 atoms, 576 k-points, spin-polarised): from 23 s (bands at 48 k-points) to 54 s (bands at 592 k-points) on 16 vCPUs (AMD EPYC), summing to 6.8 min.", "BoltzTraP2, band interpolation and Boltzmann transport, 5 runs (12 atoms, 16 bands): from 4 s (48 irreducible k-points) to 19 s (1,183 irreducible k-points) on 4 vCPUs (AMD EPYC), summing to 40 s.", "Together these used 1.9 vCPU-hours."]}}